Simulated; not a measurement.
{"material": "amorphous Hf₈₆Al₁₄ oxynitride with 49% N", "family": "amorphous high-κ oxides", "design": {"base": "Hf", "second": "Al", "second_percent": 14, "third": null, "third_percent": 0, "fourth": null, "fourth_percent": 0, "nitrogen": 49}, "nominal_atomic_percent": {"Al": 5.49, "Hf": 33.72, "N": 29.79, "O": 31.0}, "method": "One cell of this glass, which learned potentials quenched from the melt and DFT then relaxed. One cell's values scatter about the glass's. Springs kept the hot anions from pairing. So fast a quench leaves more disorder than a real glass has, and the composition may really crystallise or unmix. VASP then calculated the cells in r²SCAN+rVV10 at one k-point, without spin. A cell counts as relaxed if no force is over 0.15 eV/Å. A learned potential proposes how the ions follow a strain or a field, and directions in which it slides are pinned. That can leave one cell's modulus a fifth too high. The moduli are Voigt's averages, an upper bound. Neighbours are counted within 1.32 times the cation's usual distance to its three nearest anions, and their means are over the cations. The mean bond length averages each kind of bond's median. The formation energy is from the elements' crystals and molecules, whose runs had their own cutoff and k-meshes, with no correction. The electrons' responses are plain r²SCAN's. The spectrum is of independent electrons on a finer mesh, with the empty bands raised by HSE06's shift. Tauc's line is fitted where α is 30,000 to 200,000 per cm, and no gap is given where it ends well below the cells' lowest transitions. The index is at 633 nm, from ε∞ in a finite field, with that spectrum's dispersion.", "check_against_measurements": {"summary": "Against measurements on dense films and bulk glasses of oxides and oxynitrides, this method's mean error, and its root-mean-square error in a change, were: density 1% low and 5% (45 cases); Young's modulus 18% low and 21% (29 cases); index 1% high and 3% (34 cases); dielectric constant κ 3% low and 37% (76 cases); Tauc gap 13% low and 23% (31 cases, and 1 with no value). Over amorphous materials of all sorts, they were 1% high and 2% for 50 bond lengths, and 1% high and 13% for 53 coordination numbers. No formation energy or thermal conductivity was compared.", "properties": {"density": {"bar": "met", "least_change_taken_as_resolved": "12%"}, "Young's modulus": {"bar": "missed, with an error in a change of 21% (23% among films), against a bar of 11% and 64% for predicting no change", "least_change_taken_as_resolved": "26%"}, "refractive index": {"bar": "missed, with an error in a change of 4.1% among films, against a bar of 3.5% and 19% for predicting no change", "least_change_taken_as_resolved": "7%"}, "dielectric constant κ": {"bar": "missed, with an error in a change of 37% (45% among films), against a bar of 15% and 90% for predicting no change", "least_change_taken_as_resolved": "57%"}, "Tauc gap": {"bar": "missed, with an error in a change of 23%, against a bar of 9% and 39% for predicting no change", "least_change_taken_as_resolved": "26%"}, "mean bond length": {"bar": "missed, with an error in a change of 2.7% among films, against a bar of 2% and 22% for predicting no change", "least_change_taken_as_resolved": "4%"}, "mean coordination number": {"bar": "missed, with an error in a change of 13% (15% among films), against a bar of 10% and 69% for predicting no change", "least_change_taken_as_resolved": "17%"}}}, "atoms_in_the_cell": {"Al": 5, "Hf": 33, "N": 29, "O": 30}, "density_g_per_cm3": 9.57, "youngs_modulus_gpa": 153.698, "mean_coordination": 5.816, "mean_bond_length_angstrom": 2.11, "formation_energy_ev_per_atom": -2.63, "static_dielectric_constant": 23.465, "refractive_index": 2.443, "tauc_gap_ev": 3.469, "bulk_modulus_gpa": 156.424, "shear_modulus_gpa": 57.512, "electronic_dielectric_constant": 5.622, "hse06_gap_between_levels_at_gamma_ev": 3.846, "failures": [], "structure_from_the_learned_potential": {"cubic_cell_side_angstrom": 10.644, "positions_angstrom": {"Al": [[2.734, 7.49, 4.883], [0.995, 10.328, 4.254], [3.403, 7.068, 0.566], [1.97, 5.115, 2.187], [2.672, 4.553, 4.691]], "Hf": [[7.34, 5.562, 6.487], [3.784, 2.047, 3.797], [6.276, 3.898, 3.635], [3.928, 9.059, 8.791], [7.744, 5.382, 0.83], [0.807, 9.473, 7.335], [4.683, 3.184, 6.615], [6.3, 7.357, 9.723], [8.297, 2.471, 5.994], [6.682, 3.177, 9.092], [9.915, 4.471, 3.695], [0.453, 7.717, 2.832], [8.122, 9.125, 1.237], [2.114, 3.939, 9.494], [1.342, 1.846, 1.51], [0.877, 2.481, 6.153], [4.697, 4.202, 0.733], [3.29, 1.307, 9.174], [0.458, 6.073, 6.254], [8.756, 8.236, 4.832], [6.446, 0.192, 4.091], [9.058, 7.795, 8.534], [6.269, 0.173, 7.238], [0.659, 9.624, 10.513], [3.162, 9.465, 2.203], [9.465, 1.415, 9.019], [5.471, 0.945, 1.104], [5.934, 7.23, 3.03], [3.47, 6.01, 7.818], [5.501, 7.973, 6.228], [9.806, 4.554, 8.748], [8.85, 2.182, 1.263], [0.413, 6.43, 0.081]], "N": [[1.862, 7.987, 0.864], [5.612, 9.858, 5.527], [3.928, 4.075, 8.419], [9.096, 6.157, 9.997], [2.812, 2.495, 0.234], [2.899, 5.307, 0.599], [6.815, 3.631, 7.108], [2.901, 2.718, 5.57], [4.617, 0.213, 2.85], [10.022, 8.49, 1.169], [7.087, 7.342, 1.148], [4.201, 7.221, 9.577], [1.252, 5.437, 8.24], [5.722, 5.341, 2.244], [5.827, 2.098, 4.714], [4.748, 1.419, 7.713], [9.294, 5.836, 7.206], [10.338, 1.027, 0.322], [0.761, 4.372, 5.127], [5.823, 9.099, 8.171], [2.158, 10.177, 8.769], [7.018, 7.012, 4.996], [9.926, 6.674, 4.336], [6.253, 5.055, 10.141], [9.793, 2.741, 7.484], [7.429, 0.625, 1.577], [0.191, 5.681, 2.026], [2.047, 8.878, 3.754], [8.504, 3.167, 10.109]], "O": [[1.993, 10.605, 1.04], [9.404, 8.665, 6.703], [10.039, 10.164, 8.688], [8.048, 3.872, 2.285], [10.124, 9.474, 3.839], [7.202, 7.0, 7.984], [0.354, 4.273, 10.409], [5.126, 2.766, 2.208], [2.703, 5.904, 5.932], [4.451, 10.456, 10.391], [1.686, 2.301, 8.259], [0.417, 7.972, 9.08], [10.446, 2.913, 2.319], [3.552, 8.092, 7.026], [7.4, 9.005, 3.263], [5.242, 5.914, 6.864], [4.44, 7.961, 1.733], [1.254, 7.958, 6.076], [2.542, 3.59, 2.922], [9.876, 2.39, 4.794], [7.854, 0.55, 5.762], [2.342, 6.176, 3.552], [1.866, 1.014, 3.384], [5.373, 2.42, 10.363], [4.562, 4.366, 4.616], [4.459, 7.596, 4.461], [8.017, 4.287, 4.821], [7.551, 1.205, 8.547], [0.904, 0.304, 5.939], [7.869, 8.842, 9.845]]}}, "structure_relaxed_by_dft": {"cubic_cell_side_angstrom": 10.624, "positions_angstrom": {"Al": [[2.719, 7.453, 4.817], [0.984, 10.296, 4.264], [3.398, 7.023, 0.606], [1.902, 5.078, 2.178], [2.646, 4.535, 4.682]], "Hf": [[7.343, 5.573, 6.444], [3.793, 2.062, 3.86], [6.285, 3.863, 3.601], [3.94, 9.021, 8.912], [7.76, 5.324, 0.831], [0.877, 9.433, 7.346], [4.689, 3.34, 6.642], [6.342, 7.228, 9.707], [8.229, 2.39, 6.022], [6.661, 3.074, 9.035], [9.855, 4.408, 3.685], [0.442, 7.701, 2.817], [8.112, 9.083, 1.202], [2.041, 3.915, 9.542], [1.376, 1.852, 1.582], [0.844, 2.462, 6.098], [4.663, 4.173, 0.711], [3.346, 1.357, 9.173], [0.445, 6.094, 6.172], [8.728, 8.263, 4.824], [6.456, 0.142, 4.078], [9.027, 7.841, 8.484], [6.255, 0.185, 7.187], [0.684, 9.656, 10.485], [3.177, 9.451, 2.2], [9.627, 1.502, 8.96], [5.457, 0.954, 1.144], [5.927, 7.202, 3.042], [3.395, 6.008, 7.845], [5.461, 7.94, 6.283], [9.782, 4.609, 8.658], [8.854, 2.125, 1.244], [0.37, 6.471, 0.063]], "N": [[1.875, 7.992, 0.826], [5.565, 9.81, 5.52], [3.845, 4.051, 8.466], [9.007, 6.199, 9.935], [2.835, 2.508, 0.281], [2.85, 5.28, 0.614], [6.835, 3.684, 7.106], [2.903, 2.736, 5.628], [4.599, 0.227, 2.884], [10.014, 8.437, 1.107], [7.082, 7.294, 1.143], [4.26, 7.133, 9.623], [1.21, 5.463, 8.244], [5.738, 5.307, 2.214], [5.879, 2.09, 4.738], [4.879, 1.558, 7.769], [9.268, 5.917, 7.17], [10.366, 1.02, 0.333], [0.743, 4.357, 5.086], [5.774, 9.149, 8.18], [2.201, 10.182, 8.776], [6.984, 7.016, 4.974], [9.891, 6.675, 4.334], [6.281, 4.982, 10.098], [9.824, 2.847, 7.404], [7.416, 0.598, 1.571], [0.132, 5.673, 2.001], [2.038, 8.866, 3.729], [8.498, 3.082, 10.059]], "O": [[1.977, 10.603, 1.097], [9.442, 8.691, 6.662], [10.067, 10.194, 8.667], [8.042, 3.819, 2.281], [10.095, 9.457, 3.79], [7.134, 7.096, 7.847], [0.267, 4.286, 10.382], [5.104, 2.757, 2.215], [2.68, 5.882, 5.916], [4.414, 10.438, 10.449], [1.559, 2.229, 8.373], [0.406, 7.991, 9.02], [10.428, 2.9, 2.323], [3.533, 8.035, 7.153], [7.371, 8.96, 3.227], [5.18, 5.811, 6.847], [4.417, 7.909, 1.783], [1.303, 7.954, 6.017], [2.511, 3.568, 2.929], [9.812, 2.353, 4.787], [7.875, 0.437, 5.624], [2.282, 6.169, 3.523], [1.857, 1.036, 3.462], [5.336, 2.386, 10.347], [4.532, 4.311, 4.569], [4.442, 7.559, 4.493], [8.003, 4.261, 4.822], [7.746, 1.303, 8.168], [0.906, 0.287, 5.944], [7.829, 8.834, 9.814]]}}, "run_times": ["melt and quench on the learned potential PET-MAD-S 1.6 (with VASP's single points, to correct its pressure), 6 runs (97 to 102 atoms): 8,356 to 9,440 s each on 4 vCPUs (AMD EPYC).", "r²SCAN+rVV10 relaxation in VASP, 6 runs (97 to 102 atoms): 484 to 602 s each on 16 vCPUs (AMD EPYC).", "r²SCAN response to a field in VASP, 4 runs (97 to 102 atoms): 945 to 2,781 s each on 16 vCPUs (AMD EPYC, Intel Xeon).", "r²SCAN+rVV10 force constants in VASP, 4 runs (97 to 102 atoms): 506 to 941 s each on 16 vCPUs (AMD EPYC, Intel Xeon).", "r²SCAN+rVV10 elastic constants in VASP, 6 runs (97 to 102 atoms): 948 to 1,542 s each on 16 vCPUs (AMD EPYC, Intel Xeon).", "HSE06 levels in VASP, 4 runs (97 to 102 atoms): 217 to 295 s each on 16 vCPUs (AMD EPYC, Intel Xeon).", "r²SCAN optical spectrum in VASP, 4 runs (97 to 102 atoms): 498 to 828 s each on 16 vCPUs (AMD EPYC, Intel Xeon)."]}